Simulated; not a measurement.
{"formula": "NaInSe2", "space_group": "R-3m", "property": "spin–orbit splittings at the band edges", "method": {"name": "r²SCAN with spin–orbit coupling", "program": "dft", "known_error": "In our tests on 11 semiconductors with no atom heavier than tellurium, r²SCAN's split-off energies were typically 5% under the measured ones (in Carrier and Wei, arXiv:cond-mat/0403409), while its gaps are usually too narrow, and its spin splittings have had only one test against measurement (Sakano et al., arXiv:1205.3005)."}, "notes": ["The bands, and so the gap, were made self-consistent with spin–orbit coupling, with no atom moved.", "The crystal has an inversion, which with time reversal keeps every level twofold, so no band's spins are split.", "Coordinates of k are in the reciprocal axes of the conventional cell.", "The remaining notes are on the crystal's structure and ground state.", "The gap in r²SCAN is typically 20 to 30% too narrow, by our tests."], "values": {"r²SCAN_gap_without_the_coupling_eV": 1.49, "r²SCAN_gap_with_the_coupling_eV": 1.45, "valence_top_at": "zone-boundary point k = (0, 0, 1.5)", "conduction_bottom_at": "zone-boundary point k = (0, 0.5, 1)", "valence_spin_splitting_meV": 0, "valence_spin_splitting_coefficient_α_eV_Å": 0, "conduction_spin_splitting_meV": 0, "conduction_spin_splitting_coefficient_α_eV_Å": 0}, "structure": {"cell": {"a": 3.997, "c": 20.886}, "sites": [["Na", "3a", 0, 0, 0], ["In", "3b", 0, 0, 0.5], ["Se", "6c", 0, 0, 0.2405]], "relaxed_in": "r²SCAN", "starting_structure": "a measured one from the Crystallography Open Database"}, "ground_state": {"method": "r²SCAN", "program": "dft", "energy_above_hull_meV_per_atom": 0, "magnetic_order": "none"}, "notes_on_the_results": {"notes": ["Without the coupling, neither edge is a threefold level that lies clear of the other bands, so no split-off energy is given."]}, "run_times": {"this_property": ["r²SCAN+SOC single point with band energies (4 atoms, 108 k-points, with a search for the band edges over many further k-points): 6 s on 16 vCPUs (AMD EPYC)."]}}